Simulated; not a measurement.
{"formula": "NiPt4Zn5", "space_group": "P4/mmm", "property": "electric field gradients and quadrupole couplings", "method": {"name": "r²SCAN", "program": "dft", "known_error": "These runs use's own PAW data, which differ from the ground state's."}, "notes": ["The gradients are for atoms at rest. Vzz is the tensor's principal value of largest size. A coupling is the size of eQVzz/h, for the isotope's tabulated quadrupole moment Q (Stone, IAEA, INDC(NDS)-0833, 2021). A site's number counts its element's sites in the structure's order.", "Spin–orbit coupling is left out, which can move the gradients at and beside Pt. In our tests it moved some heavy elements' by next to nothing, and Bi's in Bi₂Se₃ by over half."], "caution": "Some of these results are doubtful; see the notes after them.", "structure": {"cell": {"a": 2.84, "c": 16.915}, "sites": [["Ni", "1a", 0, 0, 0], ["Pt", "2g", 0, 0, 0.1893], ["Pt", "2g", 0, 0, 0.3966], ["Zn", "1d", 0.5, 0.5, 0.5], ["Zn", "2h", 0.5, 0.5, 0.0874], ["Zn", "2h", 0.5, 0.5, 0.2932]], "relaxed_in": "r²SCAN", "starting_structure": "a calculated one from the Alexandria database"}, "values": {"sites": {"Ni": {"Vzz_1e21_V_per_m2": null}, "Pt1": {"Vzz_1e21_V_per_m2": 16.6, "asymmetry": 0.0, "Vzz_axis": "along c"}, "Pt2": {"Vzz_1e21_V_per_m2": 19.9, "asymmetry": 0.0, "Vzz_axis": "along c"}, "Zn1": {"Vzz_1e21_V_per_m2": -2.38, "asymmetry": 0.0, "isotope": "67Zn", "quadrupole_coupling_size_MHz": 7.03, "highest_NQR_line_MHz": 2.11}, "Zn2": {"Vzz_1e21_V_per_m2": -1.72, "asymmetry": 0.0, "isotope": "67Zn", "quadrupole_coupling_size_MHz": 5.09, "highest_NQR_line_MHz": 1.53}, "Zn3": {"Vzz_1e21_V_per_m2": -2.34, "asymmetry": 0.0, "isotope": "67Zn", "quadrupole_coupling_size_MHz": 6.92, "highest_NQR_line_MHz": 2.08}}}, "ground_state": {"method": "r²SCAN", "program": "dft", "energy_above_hull_meV_per_atom": 14, "magnetic_order": "none"}, "notes_on_the_results": {"notes": ["In 10²¹ V/m², Vzz comes out as −0.1 (asymmetry 0.00) at Ni. That isn't given as a value, since it changes much with the k-points.", "By Löwdin's projections in the DFT code, Pt1's d orbitals hold 9.31 electrons, and dxy + dx²−y² − (dxz + dyz)/2 − dz² is −0.06, with z along the axis of Vzz; Pt2's d orbitals hold 9.31 electrons, and dxy + dx²−y² − (dxz + dyz)/2 − dz² is −0.07, with z along the axis of Vzz. These counts move charge from anions to cations, so they compare only between sites with like neighbours, and to about 0.03 electron. A positive imbalance makes Vzz more positive, but uneven p orbitals, which aren't counted, often outweigh it.", "The gradient at Pt1 and Pt2 is what is left of large parts that cancel.", "At Zn1, Zn2 and Zn3, a coarser mesh of k-points may change the gradient by up to a quarter, or by 0.04 × 10²¹ V/m² where it is small.", "We haven't compared a gradient at Pt1 and Pt2 with measurement, so the known error doesn't cover it."]}, "run_times": {"this_property": ["r²SCAN single point with electric field gradients (10 atoms, 2,904 k-points): 1.8 min on 4 vCPUs (Intel Xeon).", "r²SCAN single point with electric field gradients on a coarser k-mesh as a check (10 atoms, 1,452 k-points): 74 s on 4 vCPUs (Intel Xeon).", "r²SCAN single point (10 atoms, 576 k-points): 33 s on 4 vCPUs (AMD EPYC).", "Together these used 14 vCPU-minutes."]}}